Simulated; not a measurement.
{"formula": "KCeSeS", "space_group": "R3m", "property": "orbital make-up of the electronic states", "method": {"name": "r²SCAN+rVV10, with Löwdin's projections of the states", "program": "our DFT code", "known_error": "In our tests on 61 crystals, our DFT code and VASP agreed within 0.05 eV on a centre and 1 point on a share nine times in ten, but another choice of orbitals often changes a share by 10 to 60% of itself, and typically moves a centre by 0.1 eV, or by 0.3 for an early metal's d and 0.7 for a metal's p."}, "notes": ["Our DFT code projects the states on free atoms' orbitals, made orthogonal by Löwdin's method, and our own script averages over energy, so counts and shares are approximate.", "A shell's centre is the mean energy of the middle 80% of its filled states, over all its element's atoms, and its marks are the means around their 10% and 90% points. Its count includes its share of the bonds, so a formally empty shell has one too.", "Energies are from the valence-band top, and states are counted down to −12 eV, or −17 for K 3p, Ce 5d, Se 4p and S 3p. A shell may have gaps between its marks, so its centre is a mean and needn't be a level. Weight in a distant band can pull a mark far out, and the centre too.", "The shares of the highest filled and the lowest empty state are means over any states that are degenerate with them. Those within 0.3 eV can differ, since a flatter band nearby can outweigh that state.", "The rest of the states lies in shells that aren't named, such as most elements' outer s, or in no orbital, as between the atoms. Most metals' empty p shells aren't projected on, so their neighbours' counts and shares take in part of that weight.", "The d shell of Ce is wide enough to take in part of the neighbours' states, so its weight in the filled states can be too high.", "These states are calculated without spin–orbit coupling, which would split Ce 4f and Se 4p.", "The remaining notes are on the crystal's structure and ground state.", "r²SCAN leaves the 4f electron of trivalent Ce at the Fermi level, which can make an insulator a metal. A partly filled 4f shell has several states in r²SCAN, and a calculation can end in one that is up to 0.1 eV per atom above the lowest.", "r²SCAN+rVV10 can choose the wrong magnetic order, or give one to a crystal that really has none."], "caution": "The crystal's structure or ground state is in some doubt; see the notes after the results.", "values": {"filled_shells": {"K 3p": {"electrons_per_atom": 6.0, "centre_eV": -14.71, "lower_mark_eV": -14.8, "upper_mark_eV": -14.6}, "Ce 5d": {"electrons_per_atom": 1.7, "centre_eV": null, "lower_mark_eV": null, "upper_mark_eV": -2.5}, "Ce 4f": {"electrons_per_atom": 1.2, "centre_eV": -0.3, "lower_mark_eV": -2.3, "upper_mark_eV": 0.0}, "Se 4p": {"electrons_per_atom": 4.8, "centre_eV": -2.72, "lower_mark_eV": -3.7, "upper_mark_eV": -2.1}, "S 3p": {"electrons_per_atom": 4.8, "centre_eV": -3.01, "lower_mark_eV": -3.8, "upper_mark_eV": -2.2}}, "shares_within_0.3_eV_of_the_valence_band_top_percent": {"Ce 4f": 99, "Ce 5d": 1}, "shares_within_0.3_eV_of_the_conduction_band_bottom_percent": {"Ce 4f": 89, "Ce 5d": 8, "Se 4p": 1, "S 3p": 1, "the rest": 2}, "shares_of_the_highest_filled_state_percent": {"Ce 4f": 100}, "shares_of_the_lowest_empty_state_percent": {"Ce 4f": 88, "Ce 5d": 10, "the rest": 2}, "other_spins_edge_below_the_valence_band_top_eV": 1.78, "other_spins_edge_above_the_conduction_band_bottom_eV": 0.29, "top_and_bottom_have_opposite_spins": false}, "structure": {"cell": {"a": 4.253, "c": 22.896}, "sites": [["K", "3a", 0, 0, 0], ["Ce", "3a", 0, 0, 0.1649], ["Se", "3a", 0, 0, 0.572], ["S", "3a", 0, 0, 0.7657]], "relaxed_in": "r²SCAN+rVV10", "starting_structure": "a calculated one from the Alexandria database"}, "ground_state": {"method": "r²SCAN+rVV10", "program": "our DFT code", "energy_above_hull_meV_per_atom": 45, "magnetic_order": "ferromagnetic", "kind_of_order_is_decided_in_this_method": false}, "notes_on_the_results": {"notes": ["Part of Ce 5d lies far down, among the s bands, which pull its lower mark down to −12.1 eV, and can pull its centre too, which comes out at −4.06 eV, so neither is given as a value.", "The highest energy at which K 3p holds most of the states is −14.62 eV, and the next band begins 1.40 eV above that.", "The remaining notes are on the crystal's structure and ground state.", "The magnetic order is undecided, since the lowest states are too close to rank with confidence.", "Beside the open 4f shell of trivalent Ce, the gap in r²SCAN+rVV10 usually opens at the 4f levels, and one of this size was typically a third of HSE06's in our tests."]}, "run_times": {"this_property": ["Our DFT code, r²SCAN+rVV10 single point with density of states (4 atoms, 8×8×8 k-mesh, 15×15×15 k-mesh for the density of states, spin-polarised): 48 s on 16 vCPUs (Intel Xeon)."]}}